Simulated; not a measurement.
{"formula": "Rb3Tl3ZnCl8", "space_group": "R-3m", "property": "electric field gradients and quadrupole couplings", "method": {"name": "r²SCAN+rVV10", "program": "dft", "known_error": "In our tests on 74 crystals, 83 quadrupole couplings of various elements lay typically 10% from the measured ones, and within 25% four times in five, though small ones can be far off."}, "notes": ["The gradients are for atoms at rest. Vzz is the tensor's principal value of largest size. A coupling is the size of eQVzz/h, for the isotope's tabulated quadrupole moment Q (Stone, IAEA, INDC(NDS)-0833, 2021). A site's number counts its element's sites in the structure's order.", "Spin–orbit coupling is left out, which can move the gradients at and beside Tl. In our tests it moved some heavy elements' by next to nothing, and Bi's in Bi₂Se₃ by over half.", "We haven't compared a gradient at Tl with measurement, so the known error doesn't cover it.", "The remaining notes are on the crystal's structure and ground state.", "Without spin–orbit coupling, the gap in r²SCAN+rVV10 of a halide of Tl or Pb is typically about 10% too narrow.", "With spin–orbit coupling a gap in r²SCAN+rVV10 is usually too narrow, so it needn't be nearer the real one than the gap without."], "structure": {"cell": {"a": 9.017, "c": 21.629}, "sites": [["Rb", "9d", 0.5, 0, 0.5], ["Tl", "9e", 0.5, 0, 0], ["Zn", "3b", 0, 0, 0.5], ["Cl", "6c", 0, 0, 0.2513], ["Cl", "18h", 0.1311, 0.8689, 0.5671]], "relaxed_in": "r²SCAN+rVV10", "starting_structure": "a calculated one from the Alexandria database"}, "values": {"sites": {"Rb": {"Vzz_1e21_V_per_m2": 4.58, "asymmetry": 0.57, "isotope": "87Rb", "quadrupole_coupling_size_MHz": 14.8, "highest_NQR_line_MHz": 7.78}, "Tl": {"Vzz_1e21_V_per_m2": 8.37, "asymmetry": 0.57}, "Zn": {"Vzz_1e21_V_per_m2": -0.123, "asymmetry": 0.0, "isotope": "67Zn", "quadrupole_coupling_size_MHz": 0.362, "highest_NQR_line_MHz": 0.109}, "Cl1": {"Vzz_1e21_V_per_m2": -0.25, "asymmetry": 0.0, "Vzz_axis": "along c", "isotope": "35Cl", "quadrupole_coupling_size_MHz": 0.485, "highest_NQR_line_MHz": 0.243}, "Cl2": {"Vzz_1e21_V_per_m2": 6.15, "asymmetry": 0.04, "Vzz_axis": "towards a neighbouring Zn", "isotope": "35Cl", "quadrupole_coupling_size_MHz": 12.2, "highest_NQR_line_MHz": 6.08}}}, "ground_state": {"method": "r²SCAN+rVV10", "program": "dft", "energy_above_hull_meV_per_atom": 88, "magnetic_order": "none"}, "notes_on_the_results": {"notes": ["By Löwdin's projections, Cl1's p orbital along the axis of Vzz holds 1.88 electrons, and the two across it 1.87 each on average; Cl2's p orbital along the axis of Vzz holds 1.85 electrons, and the two across it 1.90 each on average. These counts move charge from anions to cations, so they compare only between sites with like neighbours, and to about 0.03 electron. In our tests an imbalance of under 0.2 electron followed the gradient poorly."]}, "run_times": {"this_property": ["r²SCAN+rVV10 single point with electric field gradients (15 atoms, 80 k-points): 44 s on 4 vCPUs (Intel Xeon).", "r²SCAN+rVV10 single point (15 atoms, 80 k-points): 55 s on 4 vCPUs (Intel Xeon).", "Together these used 6.6 vCPU-minutes."]}}